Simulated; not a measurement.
{"formula": "Fr3CoF6", "space_group": "P-1", "property": "altermagnetism and spin splitting", "method": {"name": "r²SCAN+U (U = 2.3 eV on Co)", "program": "dft", "known_error": "Its classing of a given order agreed with a second analysis for all 137 antiferromagnets in our tests, so it is as sure as the calculated order and structure."}, "notes": ["The values leave out spin–orbit coupling.", "The remaining notes are on the crystal's structure and ground state.", "Nearly all the compounds of Fr from which the hull is built are copies of like elements' compounds, so a missing competing phase is likelier than usual.", "In our tests on five chlorides and bromides, the gap in r²SCAN with a U was up to 1.5 eV too narrow. We have tested no fluoride, whose gap may be several eV too narrow.", "r²SCAN+U can choose the wrong magnetic order, or give one to a crystal that really has none.", "With a U, an order of the d orbitals can distort a crystal far more than it really does."], "values": {"is_altermagnet": false, "largest_spin_moment_within_a_sphere_μB": 3.15}, "structure": {"cell": {"a": 6.636, "b": 6.681, "c": 6.842, "alpha": 61.03, "beta": 61.92, "gamma": 60.67}, "sites": [["Fr", "1a", 0, 0, 0], ["Fr", "2i", 0.251, 0.2445, 0.2621], ["Co", "1h", 0.5, 0.5, 0.5], ["F", "2i", 0.2625, 0.3387, 0.6621], ["F", "2i", 0.2834, 0.7405, 0.6614], ["F", "2i", 0.3647, 0.7042, 0.2484]], "relaxed_in": "r²SCAN+U (U = 2.3 eV on Co)", "starting_structure": "a guess, made by putting other elements into another crystal's structure, with its cell estimated from like compounds, by learned potentials and a fit to DFT's volumes"}, "ground_state": {"method": "r²SCAN+U", "program": "dft", "energy_above_hull_meV_per_atom": 0, "magnetic_order": "antiferromagnetic"}, "notes_on_the_results": {"notes": ["In the calculated order, spins are parallel out to 6.73 Å, and opposed in all of the Co–Co pairs at 6.84 Å and in all at 6.87 Å. The real crystal's pattern can be another.", "It isn't an altermagnet, since a translation takes one spin's atoms to the other's, which makes the two spins' bands the same at every k-point. None of the orders that were searched is one.", "The remaining notes are on the crystal's structure and ground state.", "The crystal's relaxation began in space group C2/m with 10 atoms in the primitive cell, and didn't keep that symmetry."]}}